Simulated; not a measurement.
{"material": "amorphous C₅₇Si₃₂H₁₁ at 2.362 g/cm³", "nominal_atomic_percent": {"C": 57.0, "H": 11.0, "Si": 32.0}, "how_its_cells_were_made": "Learned potentials (NEPs) cooled 6 melts of about 109 atoms (starting temperature 3500 to 4000 K) at 7.7 to 33 K/ps, at the stated density. Of several coolings of each, the amorphous one of lowest energy was annealed by the learned potential PET-MAD. The amorphous ones were 4 from NEP89 and 2 from the NEP fitted to PBEsol. VASP, in r²SCAN+rVV10 without spin, then relaxed each glass's atoms at 0 K. Springs hindered gas molecules from forming while it was hot. The density is an input. So fast a quench leaves far more dangling bonds than a real film has, and the composition may really crystallise or unmix.", "cell": "Number 3 of 6. One cell's values scatter about the glass's.", "atoms_in_the_cell": {"C": 62, "H": 12, "Si": 35}, "structure": {"method": "A learned potential's quench, last relaxed in r²SCAN+rVV10 by our DFT code.", "cubic_cell_side_angstrom": 10.694, "positions_angstrom": {"C": [[0.09, 9.21, 3.22], [4.53, 2.54, 8.17], [1.02, 0.4, 7.41], [0.39, 1.58, 0.86], [3.54, 10.08, 5.94], [8.07, 2.04, 2.82], [2.16, 6.73, 2.02], [3.75, 9.7, 10.04], [0.97, 9.3, 4.37], [5.29, 5.95, 1.71], [1.13, 2.98, 7.08], [9.06, 2.96, 2.86], [3.57, 1.56, 2.87], [1.62, 2.04, 1.38], [7.07, 9.16, 9.92], [0.19, 7.53, 6.17], [0.76, 6.89, 10.58], [0.45, 3.41, 9.96], [7.84, 6.87, 3.76], [9.1, 10.03, 6.49], [10.45, 0.37, 1.31], [2.25, 1.32, 2.41], [9.18, 0.12, 0.61], [1.53, 0.28, 2.95], [6.88, 4.15, 8.63], [3.52, 3.52, 1.37], [0.99, 6.95, 1.38], [7.15, 5.46, 3.94], [1.95, 10.37, 4.11], [6.83, 2.91, 5.48], [7.64, 9.71, 6.2], [8.22, 6.71, 9.05], [4.8, 9.94, 6.44], [4.17, 2.77, 2.38], [4.14, 0.71, 3.86], [6.65, 1.95, 6.43], [1.6, 3.93, 10.54], [5.64, 0.57, 4.01], [5.32, 3.32, 2.98], [5.74, 5.69, 6.44], [1.43, 5.39, 8.11], [8.08, 7.65, 7.87], [9.39, 6.43, 3.63], [8.77, 5.21, 6.39], [3.81, 6.02, 10.23], [1.14, 1.67, 7.18], [4.86, 6.68, 9.25], [10.18, 9.16, 9.04], [0.35, 10.39, 2.41], [10.48, 2.3, 10.48], [2.13, 6.54, 3.49], [2.28, 8.27, 8.14], [6.59, 6.44, 1.04], [2.24, 3.2, 0.87], [4.08, 3.81, 8.03], [4.53, 0.03, 10.48], [0.98, 8.66, 5.6], [7.13, 1.73, 9.82], [5.15, 8.81, 7.35], [2.29, 9.74, 10.5], [9.02, 7.92, 1.1], [3.22, 10.67, 4.66]], "H": [[1.88, 0.04, 10.28], [9.67, 10.39, 5.64], [2.39, 5.5, 3.7], [10.01, 2.79, 2.35], [7.62, 7.14, 7.03], [4.0, 0.81, 0.34], [6.53, 0.07, 8.08], [1.14, 6.69, 3.92], [4.15, 8.36, 1.19], [2.26, 9.65, 0.9], [2.82, 7.19, 4.03], [3.88, 1.68, 7.95]], "Si": [[4.12, 5.54, 5.4], [5.39, 5.19, 8.14], [2.51, 4.2, 7.13], [2.02, 5.6, 9.86], [8.5, 4.99, 8.19], [9.63, 8.44, 7.38], [7.18, 8.39, 4.86], [8.05, 5.09, 0.87], [1.13, 8.54, 9.64], [2.01, 9.59, 6.85], [5.44, 5.1, 3.33], [6.26, 0.23, 5.79], [6.41, 2.38, 8.21], [8.99, 1.37, 9.89], [3.81, 6.91, 1.2], [8.64, 4.76, 3.04], [4.69, 4.6, 0.51], [8.88, 9.2, 10.48], [6.6, 9.76, 3.11], [6.59, 7.26, 10.03], [7.17, 4.77, 5.65], [7.83, 0.47, 1.84], [5.35, 7.46, 6.01], [6.74, 3.56, 10.43], [6.9, 9.24, 7.97], [1.57, 6.9, 7.22], [4.07, 8.32, 8.72], [0.06, 4.09, 8.28], [9.48, 6.58, 10.5], [10.25, 7.62, 2.43], [7.4, 7.74, 2.05], [9.94, 0.11, 8.07], [6.5, 2.23, 3.77], [6.36, 0.11, 10.58], [9.75, 6.26, 5.42]]}}, "density": {"method": "It's an input.", "g_per_cm3": 2.36}, "pressure": {"method": "The static pressure at that density, in r²SCAN+rVV10 by our DFT code.", "known_error": "It was within 1.5 GPa of VASP's in 19 films. It depends on the quench, and isn't a prediction of a deposited film's stress.", "gpa": 2.1}, "thermal_conductivity": {"method": "Calculated by the harmonic theory of Allen and Feldman, in r²SCAN+rVV10 without spin, by our plane-wave PAW DFT code. That relaxed the cell's atoms again at its volume, to 0.003 eV/Å, and found its force constants by perturbation theory, at 500 eV and the k-point (¼, ¼, ¼). They were interpolated to 4×4×4 wavevectors. The long-ranged forces of the Born charges are left out in this cell, where the filled and empty levels at that k-point, which may be a defect's, lie within 0.5 eV, and the levels there are smeared by 0.05 eV. A mode's diffusivity sums its couplings to the others by the heat flux, and we gave that sum's delta function a Gaussian's standard deviation of 1.9 meV, which is four spacings of the lower half of the modes. The modes have Bose–Einstein statistics, and the structure is frozen at every temperature. Anharmonicity, the long free paths of sound waves, any electrons' heat and a film's interfaces are left out.", "known_error": "It failed its check, and can read far too low. For 17 films of silicon nitride, silicon and carbon at room temperature, it gave a median 0.7 of the measured value, and 0.4 to 1.0 for eight in ten. It told them apart no better than one constant does. Hydrogenated silicon came out at a third of the measured value, and a bulk diamond-like carbon at under a tenth. Three carbon films read 0.8 to 1.5 at room temperature, and 0.4 to 0.9 at 100 K.", "cautions": ["Some of these results are doubtful; see the notes after them."], "at_300_k_w_per_m_k": 1.01, "along_x_y_and_z_at_300_k_w_per_m_k": [1.08, 0.981, 0.955], "by_temperature_w_per_m_k": {"100 K": 0.407, "150 K": 0.641, "200 K": 0.809, "250 K": 0.925, "300 K": 1.01, "400 K": 1.1, "500 K": 1.16, "600 K": 1.19}, "notes_on_the_results": {"cautions": ["In this cell, halving or doubling the Gaussian changes the value at 100 K by 13%."]}}, "run_times": ["r²SCAN+rVV10 relaxation, perturbation theory and Allen–Feldman sums in our DFT code (109 atoms): 533 s on 16 vCPUs (AMD EPYC)."]}